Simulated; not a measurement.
{"formula": "Ba2CmF8", "space_group": "C2/m", "property": "refractive index and optical absorption", "method": {"name": "r²SCAN by independent particles, moved to HSE06's gap, without excitons, local fields, phonons or spin–orbit coupling", "program": "dft", "known_error": "We have no test on magnets, and in our tests on 54 other crystals with direct gaps over 1.2 eV, it missed the refractive index measured below the gap by 3% on average."}, "notes": ["The onsets share the error of HSE06's gap. We have no test on such magnets, and in our tests on four magnetic dioxides of actinides HSE06 missed the measured gap by 0.3 eV on average.", "Coordinates of k are in the reciprocal axes of the conventional cell.", "The remaining notes are on the crystal's structure and ground state.", "Nearly all the compounds of Cm from which the hull is built are copies of like elements' compounds, so a missing competing phase is likelier than usual.", "A partly filled 5f shell has several states in r²SCAN, and a calculation can end in one that is up to 0.1 eV per atom above the lowest, with another gap and another ranking of the magnetic orders.", "The ground state's moments on curium are the spins alone, without the orbital moments that spin–orbit coupling brings. The real moments on curium, and their order, may be quite different, or they may vanish.", "r²SCAN puts the filled 5f levels of curium too high and the empty ones too low, so the real gap may be much wider than r²SCAN's, as it was by 1.5 to 2 eV in our tests of three dioxides.", "r²SCAN can choose the wrong magnetic order, or give one to a crystal that really has none."], "caution": "Some of these results are doubtful; see the notes after them.", "values": {"refractive_index_at_long_wavelengths": 1.69, "electronic_permittivity": 2.85, "refractive_index_at_589_nm": 1.79, "refractive_index_at_589_nm_by_polarisation": {"along b": 1.73, "at 6° from c": 1.78, "nearly perpendicular to the bc plane": 1.86}, "birefringence_at_long_wavelengths": 0.075, "birefringence_at_589_nm": 0.133, "abbe_number": null, "onset_of_direct_absorption_at_1_per_μm_eV": 2.51, "onset_above_band_gap_eV": 0.47, "onset_of_direct_absorption_at_10_per_μm_eV": 2.7, "direct_absorption_at_589_nm_per_μm": 0, "efficiency_of_an_ideal_solar_cell_0.5_μm_thick_by_direct_absorption_percent": 13.1}, "structure": {"cell": {"a": 15.925, "b": 4.193, "c": 5.447, "beta": 108.33}, "sites": [["Ba", "4i", 0.3272, 0, 0.3178], ["Cm", "2a", 0, 0, 0], ["F", "4i", 0.0943, 0, 0.3832], ["F", "4i", 0.1265, 0, 0.9293], ["F", "4i", 0.2758, 0, 0.7474], ["F", "4i", 0.4874, 0, 0.2087]], "relaxed_in": "r²SCAN", "starting_structure": "a guess, made by putting other elements into another crystal's structure, with its cell estimated from like compounds, by learned potentials and a fit to DFT's volumes"}, "ground_state": {"method": "r²SCAN", "program": "dft", "energy_above_hull_meV_per_atom": 0, "magnetic_order": "ferromagnetic", "kind_of_order_is_decided_in_this_method": false}, "notes_on_the_results": {"notes": ["Every transition is moved up by 1.59 eV, which makes the least direct gap 2.14 eV, as in HSE06. The band gap in HSE06 is 2.04 eV, and without phonons nothing is absorbed between the two.", "The transition across r²SCAN's least direct gap, at the zone-boundary point k = (1, 0, −0.5), is forbidden or nearly so: its Kane energy 2|p|²/m is under 0.01 eV. No transition at that point up to 3.0 eV higher has a mean Kane energy of 1 eV.", "Direct absorption that is under 1 per μm, but can still matter in a thick piece, begins at the least direct gap of 2.14 eV.", "Some polarisation reaches 1 per μm at 2.16 eV, but from 2.30 to 2.49 eV none does, and only at 2.55 eV do they all. The first polarisation lies at 33° from c and the last at 54° from a, 21° apart. In between, the strongest absorption falls back to 0.32 per μm, at 2.42 eV.", "Up to 9 eV, the mean ε₂, smoothed by 0.1 eV, has 6 peaks, of which the lowest in energy and the most prominent are 1.4 at 2.8 eV, 2.2 at 5.7 eV, 0.74 at 6.9 eV and 0.87 at 8.6 eV.", "The mean index rises by 0.2173 from 656 to 486 nm, for an Abbe number of 3.7, which doesn't count, since the crystal absorbs at or near those wavelengths.", "Sunlight (AM1.5G) offers 13.8 mA/cm² above the band gap of 2.04 eV, of which a film 500 nm thick on a mirror, with no reflection at its front, absorbs 8.3 by direct transitions. With only the radiative loss of a perfect absorber with that gap, a film's efficiency would be 13.1%. That is as uncertain as the absorption near the edge.", "The shift exceeds the gap that it corrects, so the strength of the absorption near the edge is uncertain. Where that absorption is strong, the index is uncertain too, even at long wavelengths. In a magnet one shift for all transitions is crude, and those within an ion's own shell, which colour many such crystals, are missing. If p, d or f levels of Cm form a band edge, spin–orbit coupling mixes them, which can brighten a weak or forbidden transition, though not one that parity forbids, and can shrink the spread between polarisations. r²SCAN misplaces the f levels of Cm, so the transitions from or to them are unreliable.", "Spin–orbit coupling, which is left out, narrows the band gap by an estimated 0.05 eV, and may move the onsets by as much. The absorption at 589 nm could then be much stronger.", "A weaker band lies below the main absorption, and the onset at 1 per μm may be either's.", "The remaining notes are on the crystal's structure and ground state.", "The magnetic order is undecided, since the lowest states are too close to rank with confidence.", "The gap depends on the order: in r²SCAN and on the same k-points, another state, with opposed spins and no net moment, has a gap that is 0.06 eV wider."]}, "run_times": {"this_property": ["HSE06 single point with band energies, 2 runs (11 atoms, 48 k-points, bands at 5 k-points, spin-polarised): 2.8 to 3.2 min each on 16 vCPUs (Intel Xeon).", "PBEsol+U single point, 2 runs (11 atoms, 15 k-points, spin-polarised): 19 to 20 s each on 4 vCPUs (Intel Xeon).", "PBEsol+U search for the lowest filling of the orbitals (11 atoms, 15 k-points, spin-polarised, light settings): 18 s on 4 vCPUs (Intel Xeon).", "r²SCAN single point with independent-particle optics, 2 runs (11 atoms, 240 k-points, spin-polarised): 38 s (1 k-point for the optics, 38 empty bands) and 8.3 min (59 empty bands, k·p interpolation between the k-points) on 16 vCPUs (Intel Xeon).", "Together these used 4.1 vCPU-hours."]}}